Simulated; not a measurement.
{"material": "Hf0.5Zr0.5O2 with La on 12.5% of the cation sites and compensating vacancies on 3.12% of the O sites, as a (111) film at 0% biaxial strain", "series": ["Hf0.5Zr0.5O2 with 2n La on cation sites and n anion vacancies, in a cell of 32 formula units, as a (111) film at 0% strain: the number n changes", "Hf0.5Zr0.5O2 with 4 X on cation sites and 2 anion vacancies, in a cell of 32 formula units, as a (111) film at 0% strain: the element X changes", "Fluorite oxides with 4 La on cation sites and 2 anion vacancies, in a cell of 32 formula units, as a (111) film at 0% strain: the host changes", "Hf0.5Zr0.5O2 with 4 La on cation sites and 2 anion vacancies, in a cell of 32 formula units, as a (111) film: the strain changes"], "method": "Plane-wave PAW DFT in our DFT code, with static nuclei, in a neutral periodic cell of 32 formula units, Hf14Zr14La4O62. Structures were searched with the learned potential PET-MAD, which also proposed the steps, and relaxed on r²SCAN+rVV10's forces at the k-point (¼, ¼, ¼). Values in r²SCAN, PBEsol and LDA are each relaxed again in that functional, on its own lattice, and HSE06's are single points on the r²SCAN+rVV10 structures. Energies, gaps and charges are taken on four k-points that include Γ, after a search for lower electronic states, which also tries spin in the main method, and in the others if the gap is narrow. A gap is between the last filled and the first empty level there, a defect's included. The smooth cutoff is centred at 570 eV, or 510 eV in HSE06. The film is a bulk cell with no surfaces, whose plane is held at this strain from the same composition's stress-free polar phase (positive is tensile). It can stretch and shear out of that plane. The polar phase's long axis is a, its polar and spacer layers alternate along b, and its polar axis is c. Space groups are those of the pure oxides. The starting state was tested for a plateau by relaxing its atoms further, towards 0.001 eV/Å, and then its cell if they moved, and any fall of over 0.5 meV per formula unit was kept. The reversed states and any minimum on a route weren't tested so. The cations are in one fixed quasi-random arrangement. Coordinations are Hoppe's effective ones, with their weighted bond lengths. The dopants' and vacancies' sites aren't searched again in the reversed state, so it can differ in energy. Uniform reversal is a climbing elastic band on which the rows of anions along c are held in step, as is the ions' net shift along a and b. The atoms are otherwise free. A barrier is its top over the starting state. That top wasn't tested for a second unstable direction, so a lower way may lie beside it. The polarisation is half the charge that a reversal moves along c, by Berry phases. Those phases, and the images' and the reversed state's energies, are at (¼, ¼, ¼). The steepest slope is the field along c at which the band's own path would run downhill throughout. Nothing is relaxed in a field, so it only estimates the intrinsic coercive field. Real films switch by nuclei and moving walls, at lower fields. The free path holds no atoms, and its barrier depends on the cell's size. It was searched with PET-MAD, on which its way between the saddles rests. The other methods have only the saddle that is highest in the main one.", "known_errors": ["The checks against measurements give mean differences, for r²SCAN+rVV10 unless another method is named. Our marks were set beforehand. A value's is in brackets, and changes between compositions or stresses have to be within 50% of their size, with 80% going the right way.", "The polarisation by the tetragonal route, against spontaneous ones inferred from Y-doped HfO2 films: 12% off on 3 values (mark 20%). This met our marks.", "That polarisation, against √3 times the remanent one of (111) HfO2 films with Ce, Y or Zr: 2.1 times as large on 5 values (mark 20%); the changes are 46% off; 2 of 2 go the right way. This missed our marks. A remanent value counts only the part of a film that is polar and switches.", "The steepest slope of a uniform reversal's energy against its polarisation, on the route where it's least, against the coercive fields along c of (111) HfO2 films with Ce, Y or Zr: 7.7 times as large on 5 values (mark 50%). This missed our marks. Films switch by nuclei and moving walls.", "Barriers have no measured values. Other dopants weren't checked, nor the effects of vacancies or strain.", "VASP's r²SCAN+rVV10 differs by 4% on 22 barriers (of 74 meV per formula unit on average).", "In undoped crystals, on 24 barriers (of 106 meV per formula unit on average), the differences from the RPA are 5% for r²SCAN+rVV10, 7% for r²SCAN, 5% for PBEsol, 9% for LDA and 12% for HSE06.", "The free path is searched twice, the second time harder, and the lower sound one is kept. ", "Our DFT code warns that the Berry phases' mesh is coarse, but 2×2×4 k-points changed 15 polarisations by 0.3% at most.", "Another quasi-random arrangement of the dopants changed 48 uniform barriers by 11% on average, and 37 meV per formula unit at most."], "doubts": ["Some of these results are doubtful; see the notes after them."], "starting_state": {"r²SCAN+rVV10": {"a_b_c_A": [5.274, 5.125, 5.171], "angles_deg": [89.7, 90.0, 90.0], "volume_per_cation_site_A3": 34.94, "by_element": {"La": {"coordination": 7.2, "bond_A": 2.432, "bader_charge_e": 2.15}, "Hf": {"coordination": 6.6, "bond_A": 2.133, "bader_charge_e": 2.73}, "Zr": {"coordination": 6.2, "bond_A": 2.132, "bader_charge_e": 2.67}, "O": {"coordination": 3.2, "bond_A": 2.145, "bader_charge_e": -1.36}}, "mean_anion_shifts_from_fluorite_A": {"tetragonal_along_a": 0.31, "polar_along_c": 0.221, "antipolar_along_c": 0.22}, "mean_stress_in_the_plane_GPa": 0.7}, "gap_eV": {"r²SCAN+rVV10": 4.24, "HSE06": 5.35}}, "uniform_reversal": {"by the tetragonal structure": {"motion": "The threefold oxygens go back through their fluorite sites, and the same layers end polar.", "no_band_to_a_reversed_state": "In r²SCAN+rVV10 the reversed state relaxed to a structure nearer to the tetragonal phase. It ended 0.38 Å rms from the pure tetragonal phase, with 5 atoms over 0.7 Å from its sites, and 22% of the way to the antipolar phase."}, "with the layers changing roles": {"motion": "The spacer layers turn polar as the polar ones turn into spacers. Halfway is the Pbcn structure, or the tetragonal one where the antipolar shift vanishes.", "no_band_to_a_reversed_state": "In r²SCAN+rVV10 the reversed state distorted past our own limits for counting it as that phase, or changed its variant. It ended 0.31 Å rms from the pure polar phase, with 5 atoms over 0.7 Å from its sites, and 36% of the way to the tetragonal phase."}, "across the cation planes": {"motion": "The threefold oxygens go on through a plane of cations, by the Pbcm structure. That moves charge the opposite way to the other two routes.", "barrier_meV_per_formula_unit": {"r²SCAN+rVV10": 178.2, "r²SCAN": 182.5, "PBEsol": 174.1, "LDA": 180.7, "HSE06": 197.2}, "polarisation_uC_per_cm2": {"r²SCAN+rVV10": 72.6, "r²SCAN": 73.6, "PBEsol": 73.7, "LDA": 75.2}, "steepest_slope_as_a_field_there_and_back_MV_per_cm": {"PBEsol": [16.8, 29.4]}, "reversed_state's_energy_meV_per_formula_unit": {"r²SCAN+rVV10": 55.6, "r²SCAN": 52.1, "PBEsol": 49.3, "LDA": 54.4}, "no_field": "In r²SCAN+rVV10, r²SCAN and LDA the band takes another way, or is too irregular for one.", "r²SCAN+rVV10": {"polarisation_normal_to_the_film_uC_per_cm2": 42.1, "anions'_mean_travel_against_the_cations_A": 0.815, "effective_charge_of_an_anion_over_that_travel_e": -2.01, "images": {"charge_switched_uC_per_cm2": [0.0, 7.2, 15.0, 24.6, 36.6, 51.3, 67.6, 83.4, 95.8, 107.6, 119.0, 128.9, 132.9, 136.9, 143.9, 145.2], "energy_meV_per_formula_unit": [0.0, 10.1, 37.8, 72.4, 110.2, 150.4, 171.8, 178.1, 173.3, 156.9, 130.2, 114.8, 96.6, 110.6, 71.6, 55.6], "largest_force_left_eV_per_A": 0.07}}, "top": {"r²SCAN+rVV10": {"a_b_c_A": [5.307, 5.096, 5.12], "angles_deg": [90.6, 90.2, 90.0], "volume_per_cation_site_A3": 34.61, "by_element": {"La": {"coordination": 7.3, "bond_A": 2.436, "bader_charge_e": 2.15}, "Hf": {"coordination": 5.9, "bond_A": 2.1, "bader_charge_e": 2.69}, "Zr": {"coordination": 6.1, "bond_A": 2.133, "bader_charge_e": 2.66}, "O": {"coordination": 3.0, "bond_A": 2.125, "bader_charge_e": -1.35}}, "mean_anion_shifts_from_fluorite_A": {"tetragonal_along_a": 0.356, "polar_along_c": 0.683, "antipolar_along_c": 0.674}, "mean_stress_in_the_plane_GPa": -0.1}, "gap_eV": {"r²SCAN+rVV10": 3.44, "HSE06": 4.5}}}}, "lowest_free_path_found": {"search": "PET-MAD relaxed 2 paths, towards 1 reversed state. The one that was kept, by its r²SCAN+rVV10 top, began as the route across the cation planes, taken by single rows of oxygen. It has 5 high summits in PET-MAD, of which r²SCAN+rVV10 refined 2.", "barrier_meV_per_formula_unit": {"r²SCAN+rVV10": 63.8, "HSE06": 64.5}, "r²SCAN+rVV10": {"barrier_eV_per_cell": 2.04, "barrier_over_the_lowest_uniform_one": 0.36, "rows_of_oxygen_at_the_top": {"under a fifth of the way": 0, "on their way": 2, "over four fifths of the way": 6}}, "top": {"r²SCAN+rVV10": {"a_b_c_A": [5.273, 5.126, 5.153], "angles_deg": [89.9, 90.2, 90.0], "volume_per_cation_site_A3": 34.82, "by_element": {"La": {"coordination": 7.2, "bond_A": 2.42, "bader_charge_e": 2.15}, "Hf": {"coordination": 6.5, "bond_A": 2.131, "bader_charge_e": 2.72}, "Zr": {"coordination": 6.4, "bond_A": 2.146, "bader_charge_e": 2.68}, "O": {"coordination": 3.3, "bond_A": 2.155, "bader_charge_e": -1.36}}, "mean_anion_shifts_from_fluorite_A": {"tetragonal_along_a": 0.138, "polar_along_c": 1.05, "antipolar_along_c": 1.063}, "mean_stress_in_the_plane_GPa": 0.0}, "gap_eV": {"r²SCAN+rVV10": 4.09, "HSE06": 5.24}}}, "changes": {"from": "Hf0.5Zr0.5O2 with La on 12.5% of the cation sites and compensating vacancies on 3.12% of the O sites, stress-free", "the barrier to uniform reversal across the cation planes, in meV per formula unit": {"r²SCAN+rVV10": 5.2, "r²SCAN": 4.4, "PBEsol": 5.3, "LDA": 7.8, "HSE06": 3.5, "methods_agree_on_the_sign": "yes", "note": "The other case's record lists a doubt on this."}, "the barrier on the lowest free path found, in meV per formula unit": {"methods_agree_on_the_sign": "yes among these, but there is no value in r²SCAN, PBEsol and LDA", "note": "The other case's record lists a doubt on this."}, "the polarisation that reverses across the cation planes, in μC/cm²": {"r²SCAN+rVV10": -0.2, "r²SCAN": -0.2, "PBEsol": 0.0, "LDA": 0.4, "methods_agree_on_the_sign": "too close to tell", "note": "The other case's record lists a doubt on this."}}, "r²SCAN+rVV10_structure_at_the_top_across_the_cation_planes": {"cell_A": [[10.614, -0.032, -0.08], [0.039, 10.191, -0.08], [0.039, -0.032, 10.24]], "fractional_positions": {"La": "0.9964 0.9965 0.9766; 0.2498 0.4939 0.2120; 0.5002 0.4912 0.4608; 0.4942 0.7553 0.7242", "Hf": "0.0121 0.0089 0.4784; 0.9841 0.2383 0.7097; 0.0248 0.5117 0.4674; 0.9886 0.7334 0.2233; 0.2537 0.2227 0.4603; 0.2573 0.7365 0.4801; 0.4934 0.2433 0.2057; 0.4766 0.2367 0.7346; 0.5151 0.5185 0.9861; 0.4892 0.7470 0.2185; 0.7443 0.9994 0.7257; 0.7646 0.2393 0.9804; 0.7855 0.2609 0.4641; 0.7618 0.7245 0.9558", "Zr": "0.9826 0.2478 0.2251; 0.0091 0.5210 0.9743; 0.9799 0.7298 0.7268; 0.2356 0.0127 0.2034; 0.2120 0.9973 0.7348; 0.2554 0.2405 0.9616; 0.2333 0.5131 0.7274; 0.2699 0.7495 0.9685; 0.5201 0.0182 0.9531; 0.5093 0.0031 0.4618; 0.7384 0.0190 0.2372; 0.7364 0.5155 0.2324; 0.7338 0.5051 0.6974; 0.7657 0.7398 0.4750", "O": "0.1328 0.1759 0.1055; 0.1191 0.1391 0.3465; 0.1240 0.1458 0.5985; 0.1159 0.1573 0.8413; 0.0453 0.4298 0.2482; 0.2000 0.4146 0.4836; 0.0567 0.4168 0.7125; 0.1756 0.4213 0.9734; 0.1182 0.6585 0.0913; 0.1210 0.6599 0.3520; 0.1170 0.6472 0.5971; 0.1239 0.6432 0.8437; 0.0604 0.9162 0.2143; 0.1848 0.9202 0.5098; 0.0361 0.9242 0.7298; 0.2040 0.9366 0.9687; 0.3786 0.1118 0.0971; 0.3571 0.0771 0.3505; 0.4074 0.1571 0.5737; 0.3673 0.1038 0.8478; 0.3647 0.3236 0.3292; 0.3172 0.3354 0.7714; 0.4152 0.3478 0.0380; 0.3853 0.6247 0.0885; 0.3746 0.6438 0.3407; 0.3526 0.6063 0.5960; 0.3743 0.5907 0.8520; 0.3164 0.8412 0.1936; 0.4234 0.8438 0.5073; 0.2856 0.8246 0.7604; 0.4546 0.8397 0.9717; 0.6240 0.1362 0.0899; 0.6204 0.1673 0.3579; 0.6285 0.1764 0.8392; 0.5576 0.4331 0.2224; 0.7102 0.4374 0.4582; 0.5573 0.4005 0.6775; 0.6759 0.4084 0.9954; 0.6263 0.6580 0.0965; 0.6300 0.6646 0.3433; 0.6377 0.6459 0.5933; 0.6304 0.6144 0.8502; 0.5615 0.9271 0.2714; 0.6869 0.9318 0.5168; 0.5521 0.9857 0.7254; 0.7000 0.9206 0.9470; 0.8590 0.1168 0.1110; 0.8765 0.1019 0.3534; 0.8698 0.0976 0.5957; 0.8624 0.1292 0.8398; 0.8040 0.3294 0.2575; 0.9615 0.3217 0.4723; 0.8041 0.3230 0.6737; 0.9288 0.3415 0.0119; 0.8662 0.6077 0.1011; 0.8792 0.6107 0.3498; 0.8795 0.6001 0.5923; 0.8678 0.5769 0.8386; 0.8158 0.8444 0.2389; 0.9356 0.8345 0.4956; 0.7916 0.8122 0.7365; 0.9417 0.7847 0.9452"}}, "notes_on_the_results": {"doubts": ["On the route across the cation planes, in r²SCAN+rVV10, r²SCAN, PBEsol and LDA, an atom ends on another site than its own, as when it fills a vacancy. That hop is part of the route's energies and of the charge that it moves.", "r²SCAN+rVV10 found no saddle near the free path's top, which was only relaxed across PET-MAD's path, and wasn't relaxed in other functionals.", "The free path's top lies at 5.90 eV a cell in PET-MAD and 2.04 in r²SCAN+rVV10, where an atom has moved 1.22 Å from the path. So the search is a poor guide here, and it wasn't tested that this saddle still joins the two states."]}, "run_times": ["tighter r²SCAN+rVV10 relaxations of the phases in our DFT code, 6 runs (94 atoms): 80 to 232 s each on 8 vCPUs (AMD EPYC 9755, Intel Xeon).", "one route's r²SCAN+rVV10 relaxations and elastic bands in our DFT code, with starts and steps from PET-MAD, 3 runs (94 atoms): 218 to 1,580 s each on 8 vCPUs (AMD EPYC 9755).", "a search for paths with PET-MAD, and its r²SCAN+rVV10 saddles in our DFT code, 2 runs (94 atoms): 956 to 1,188 s each on 16 vCPUs (AMD EPYC 9755, Intel Xeon 6975P-C).", "r²SCAN+rVV10 single points in our DFT code, with a search for lower electronic states and Bader charges (94 atoms): 2,897 s on 8 vCPUs (Intel Xeon).", "the phases, bands and saddle relaxed again in r²SCAN, in our DFT code, with steps from PET-MAD, 2 runs (94 atoms): 109 to 1,042 s each on 8 vCPUs (AMD EPYC, AMD EPYC 9755).", "tighter r²SCAN relaxations of the phases in our DFT code, 2 runs (94 atoms): 77 to 340 s each on 8 vCPUs (AMD EPYC, AMD EPYC 9755).", "r²SCAN single points in our DFT code, with a search for lower electronic states (94 atoms): 1,061 s on 8 vCPUs (Intel Xeon).", "the phases, bands and saddle relaxed again in PBEsol, in our DFT code, with steps from PET-MAD, 2 runs (94 atoms): 105 to 1,071 s each on 8 vCPUs (AMD EPYC, AMD EPYC 9755).", "tighter PBEsol relaxations of the phases in our DFT code, 2 runs (94 atoms): 55 to 324 s each on 8 vCPUs (AMD EPYC 9755, Intel Xeon).", "PBEsol single points in our DFT code, with a search for lower electronic states (94 atoms): 202 s on 8 vCPUs (AMD EPYC).", "the phases, bands and saddle relaxed again in LDA, in our DFT code, with steps from PET-MAD, 2 runs (94 atoms): 162 to 2,448 s each on 8 vCPUs (AMD EPYC 9755, Intel Xeon).", "tighter LDA relaxations of the phases in our DFT code, 2 runs (94 atoms): 62 to 201 s each on 8 vCPUs (AMD EPYC 9755, Intel Xeon).", "LDA single points in our DFT code, with a search for lower electronic states (94 atoms): 293 s on 8 vCPUs (Intel Xeon).", "HSE06 single points in our DFT code, with a search for lower electronic states, 2 runs (94 atoms): 56 to 62 s each on one H100.", "r²SCAN+rVV10 single points in our DFT code, with a search for lower electronic states and Berry phases (94 atoms): 1,006 s on 8 vCPUs (AMD EPYC 9755).", "r²SCAN single points in our DFT code, with a search for lower electronic states and Berry phases (94 atoms): 973 s on 8 vCPUs (AMD EPYC 9755).", "PBEsol single points in our DFT code, with a search for lower electronic states and Berry phases (94 atoms): 385 s on 8 vCPUs (AMD EPYC 9755).", "LDA single points in our DFT code, with a search for lower electronic states and Berry phases (94 atoms): 424 s on 8 vCPUs (AMD EPYC 9755)."]}